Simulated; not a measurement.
{"formula": "YSc3Mg2", "space_group": "P4/mmm", "property": "a calculation that gave no result", "of": {"calculation": "the spins' linear response", "settings": {"transition": "Néel", "functional": "r2SCAN"}}, "method": {"name": "the spins' linear response, for the crystal as relaxed in r²SCAN", "program": "dft"}, "caution": "The crystal's structure or ground state is in some doubt; see the notes after the results.", "structure": {"cell": {"a": 3.54, "c": 12.115}, "sites": [["Y", "1a", 0, 0, 0], ["Sc", "1d", 0.5, 0.5, 0.5], ["Sc", "2h", 0.5, 0.5, 0.1935], ["Mg", "2g", 0, 0, 0.3481]], "relaxed_in": "r²SCAN", "starting_structure": "a calculated one from the Alexandria database"}, "ground_state": {"method": "r²SCAN", "program": "dft", "energy_above_hull_meV_per_atom": 56, "magnetic_order": "antiferromagnetic"}, "notes_on_the_results": {"notes": ["The calculation in r²SCAN gave no ordering temperature. The response couldn't be completed, as happens where a moment dies on the finer mesh or the state is unstable, so there are no values.", "The remaining notes are on the crystal's structure and ground state.", "DFT often gives a metal weak moments that the real one lacks, so this one's may not be real.", "In its magnetic order, a distortion strains the crystal by up to 0.6%, which is averaged out in the structure that is given."]}, "run_times": {"this_calculation": ["r²SCAN single point (12 atoms, 60 k-points, spin-polarised, light settings): 18 s on 4 vCPUs (AMD EPYC).", "r²SCAN single point with exchange couplings, stopped by an error (12 atoms, 378 k-points, spin-polarised): 8.0 min on 16 vCPUs (AMD EPYC).", "Together these used 2.2 vCPU-hours."]}}